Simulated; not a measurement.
{"formula": "La2Zn6Ge3", "space_group": "P-62m", "property": "electric field gradients and quadrupole couplings", "method": {"name": "r²SCAN", "program": "dft", "known_error": "In our tests on 74 crystals, 83 quadrupole couplings of various elements lay typically 10% from the measured ones, and within 25% four times in five, though small ones can be far off."}, "notes": ["The gradients are for atoms at rest. Vzz is the tensor's principal value of largest size. A coupling is the size of eQVzz/h, for the isotope's tabulated quadrupole moment Q (Stone, IAEA, INDC(NDS)-0833, 2021). A site's number counts its element's sites in the structure's order."], "caution": "Some of these results are doubtful; see the notes after them.", "structure": {"cell": {"a": 7.673, "c": 4.136}, "sites": [["La", "2c", "1/3", "2/3", 0], ["Zn", "3f", 0.1872, 0, 0], ["Zn", "3g", 0.7109, 0, 0.5], ["Ge", "3g", 0.3769, 0, 0.5]], "relaxed_in": "r²SCAN", "starting_structure": "a measured one from the Crystallography Open Database"}, "values": {"sites": {"La": {"Vzz_1e21_V_per_m2": -3.82, "asymmetry": 0.0, "Vzz_axis": "along c", "isotope": "139La", "quadrupole_coupling_size_MHz": 19.0, "highest_NQR_line_MHz": 4.08}, "Zn1": {"Vzz_1e21_V_per_m2": -3.12, "asymmetry": 0.11, "isotope": "67Zn", "quadrupole_coupling_size_MHz": 9.21, "highest_NQR_line_MHz": 2.76}, "Zn2": {"Vzz_1e21_V_per_m2": -2.96, "asymmetry": 0.0, "isotope": "67Zn", "quadrupole_coupling_size_MHz": 8.73, "highest_NQR_line_MHz": 2.62}, "Ge": {"Vzz_1e21_V_per_m2": 4.79, "asymmetry": 0.02, "isotope": "73Ge", "quadrupole_coupling_size_MHz": 22.7, "highest_NQR_line_MHz": 3.78}}}, "ground_state": {"method": "r²SCAN", "program": "dft", "energy_above_hull_meV_per_atom": 0, "magnetic_order": "none"}, "notes_on_the_results": {"notes": ["At Zn1, Zn2 and Ge, a coarser mesh of k-points may change the gradient by up to a quarter, or by 0.04 × 10²¹ V/m² where it is small."]}, "run_times": {"this_property": ["r²SCAN single point with electric field gradients (11 atoms, 1,215 k-points): 16 s on 16 vCPUs (AMD EPYC).", "r²SCAN single point with electric field gradients (11 atoms, 588 k-points): 24 s on 4 vCPUs (AMD EPYC).", "Together these used 5.9 vCPU-minutes."]}}